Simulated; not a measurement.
{"formula": "LuBi3O6", "space_group": "R-3", "property": "refractive index and optical absorption", "method": {"name": "r²SCAN by independent particles, moved to HSE06's gap, without excitons, local fields, phonons or spin–orbit coupling", "program": "dft", "known_error": "In our tests on 54 crystals with direct gaps over 1.2 eV, it missed the refractive index measured below the gap by 3% on average, while Abbe numbers were about a quarter too high, and absorption near the edge was often only half the measured."}, "notes": ["If p, d or f levels of Bi form a band edge, spin–orbit coupling mixes them, which can shrink the spread between polarisations.", "r²SCAN puts lutetium's filled 4f level too high, so it may form the valence top here or mix into it, where a real crystal's doesn't.", "The onsets share the error of HSE06's gap. In our tests on 56 compounds of Tl, Pb or Bi, HSE06 without spin–orbit coupling missed the measured gap by 0.5 eV on average, and was usually too wide.", "Coordinates of k are in the reciprocal axes of the conventional cell.", "The remaining notes are on the crystal's structure and ground state.", "With spin–orbit coupling a gap in r²SCAN is usually too narrow, so it needn't be nearer the real one than the gap without."], "caution": "Some of these results are doubtful; see the notes after them.", "structure": {"cell": {"a": 10.336, "c": 10.951}, "sites": [["Lu", "3a", 0, 0, 0], ["Lu", "3b", 0, 0, 0.5], ["Bi", "18f", 0.0494, 0.257, 0.2058], ["O", "18f", 0.021, 0.1737, 0.869], ["O", "18f", 0.0526, 0.202, 0.3921]], "relaxed_in": "r²SCAN", "starting_structure": "a calculated one from the Materials Project"}, "values": {"refractive_index_at_long_wavelengths": 2.26, "electronic_permittivity": 5.13, "refractive_index_at_589_nm": 2.36, "refractive_index_at_589_nm_by_polarisation": {"across c": 2.39, "along c": 2.3}, "birefringence_at_long_wavelengths": 0.066, "birefringence_at_589_nm": 0.097, "abbe_number": 17, "onset_of_direct_absorption_at_1_per_μm_eV": 3.58, "onset_above_band_gap_eV": 0.13, "onset_of_direct_absorption_at_10_per_μm_eV": 4.01, "direct_absorption_at_589_nm_per_μm": 0, "efficiency_of_an_ideal_solar_cell_0.5_μm_thick_by_direct_absorption_percent": 0.9}, "ground_state": {"method": "r²SCAN", "program": "dft", "energy_above_hull_meV_per_atom": 67, "magnetic_order": "none"}, "notes_on_the_results": {"notes": ["Every transition is moved up by 0.68 eV, which makes the least direct gap 3.58 eV, as in HSE06. The band gap in HSE06 is 3.45 eV, and without phonons nothing is absorbed between the two.", "The transition across r²SCAN's least direct gap, at the zone-boundary point k = (0, 1, 0.5), is allowed: its Kane energy 2|p|²/m is 1.68 eV, as a mean over polarisations (2.5 across c and 0.00 along c). That is summed over the 2 transitions within about 0.03 eV of the lowest.", "Some polarisation reaches 1 per μm at 3.58 eV, and at 4.06 eV all of them do, a spread of 0.48 eV. By axis, it is first reached at 3.58 eV across c and 4.06 eV along c.", "Up to 11 eV, the mean ε₂, smoothed, has a peak of 7.1 at 6.5 eV.", "Spin–orbit coupling, which is left out, narrows the least direct gap by 0.30 eV, and may move the onsets by as much. A solar cell's efficiency could be far from this one.", "The remaining notes are on the crystal's structure and ground state.", "Without spin–orbit coupling, a wide gap in r²SCAN of an oxide of Bi is typically within about 10% of the measured edge of absorption."]}, "run_times": {"this_property": ["HSE06 single point with band energies (20 atoms, 54 k-points, bands at 2 k-points): 34 s on 16 vCPUs (AMD EPYC).", "r²SCAN single point with independent-particle optics, 2 runs (20 atoms, 54 k-points): 30 s (1 k-point for the optics, 44 empty bands) and 12 min (79 empty bands) on 4 vCPUs (AMD EPYC).", "Together these used 58 vCPU-minutes."]}}